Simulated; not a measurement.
{"material": "amorphous Si₇₈Al₂₂ oxynitride with 49% N", "family": "silicate glasses and oxynitrides", "design": {"base": "Si", "second": "Al", "second_percent": 22, "third": null, "third_percent": 0, "fourth": null, "fourth_percent": 0, "nitrogen": 49}, "nominal_atomic_percent": {"Al": 8.74, "N": 29.54, "O": 30.75, "Si": 30.98}, "method": "One cell of this glass, which learned potentials quenched from the melt and DFT then relaxed. One cell's values scatter about the glass's. Springs kept the hot anions from pairing. So fast a quench leaves more disorder than a real glass has, and the composition may really crystallise or unmix. VASP then calculated the cells in r²SCAN+rVV10 at one k-point, without spin. A cell counts as relaxed if no force is over 0.15 eV/Å. A learned potential proposes how the ions follow a strain or a field, and directions in which it slides are pinned. That can leave one cell's modulus a fifth too high. The moduli are Voigt's averages, an upper bound. Neighbours are counted within 1.32 times the cation's usual distance to its three nearest anions, and their means are over the cations. The mean bond length averages each kind of bond's median. The formation energy is from the elements' crystals and molecules, whose runs had their own cutoff and k-meshes, with no correction. The electrons' responses are plain r²SCAN's. The spectrum is of independent electrons on a finer mesh, with the empty bands raised by HSE06's shift. Tauc's line is fitted where α is 30,000 to 200,000 per cm, and no gap is given where it ends well below the cells' lowest transitions. The index is at 633 nm, from ε∞ in a finite field, with that spectrum's dispersion.", "check_against_measurements": {"summary": "Against measurements on dense films and bulk glasses of oxides and oxynitrides, this method's mean error, and its root-mean-square error in a change, were: density 1% low and 5% (45 cases); Young's modulus 18% low and 21% (29 cases); index 1% high and 3% (34 cases); dielectric constant κ 3% low and 37% (76 cases); Tauc gap 13% low and 23% (31 cases, and 1 with no value). Over amorphous materials of all sorts, they were 1% high and 2% for 50 bond lengths, and 1% high and 13% for 53 coordination numbers. No formation energy or thermal conductivity was compared.", "properties": {"density": {"bar": "met", "least_change_taken_as_resolved": "12%"}, "Young's modulus": {"bar": "missed, with an error in a change of 21% (23% among films), against a bar of 11% and 64% for predicting no change", "least_change_taken_as_resolved": "26%"}, "refractive index": {"bar": "missed, with an error in a change of 4.1% among films, against a bar of 3.5% and 19% for predicting no change", "least_change_taken_as_resolved": "7%"}, "dielectric constant κ": {"bar": "missed, with an error in a change of 37% (45% among films), against a bar of 15% and 90% for predicting no change", "least_change_taken_as_resolved": "57%"}, "Tauc gap": {"bar": "missed, with an error in a change of 23%, against a bar of 9% and 39% for predicting no change", "least_change_taken_as_resolved": "26%"}, "mean bond length": {"bar": "missed, with an error in a change of 2.7% among films, against a bar of 2% and 22% for predicting no change", "least_change_taken_as_resolved": "4%"}, "mean coordination number": {"bar": "missed, with an error in a change of 13% (15% among films), against a bar of 10% and 69% for predicting no change", "least_change_taken_as_resolved": "17%"}}}, "atoms_in_the_cell": {"Al": 8, "N": 30, "O": 31, "Si": 32}, "density_g_per_cm3": 2.784, "youngs_modulus_gpa": 162.927, "mean_coordination": 4.025, "mean_bond_length_angstrom": 1.716, "formation_energy_ev_per_atom": -1.966, "static_dielectric_constant": 6.822, "refractive_index": 1.778, "tauc_gap_ev": 5.337, "bulk_modulus_gpa": 97.266, "shear_modulus_gpa": 66.728, "electronic_dielectric_constant": 3.096, "hse06_gap_between_levels_at_gamma_ev": 4.727, "failures": [], "structure_from_the_learned_potential": {"cubic_cell_side_angstrom": 10.668, "positions_angstrom": {"Al": [[6.394, 3.701, 7.318], [9.161, 6.409, 2.209], [2.673, 1.005, 8.679], [7.713, 4.034, 4.897], [1.382, 7.186, 0.318], [0.418, 9.357, 6.098], [6.21, 6.934, 7.319], [7.699, 2.282, 10.346]], "N": [[0.137, 7.411, 1.868], [6.663, 0.505, 0.056], [8.363, 2.053, 1.322], [0.128, 3.1, 2.536], [0.469, 3.325, 10.522], [0.578, 8.583, 7.746], [0.792, 8.859, 4.379], [2.604, 1.985, 7.11], [0.884, 0.69, 9.019], [7.038, 5.652, 4.291], [6.169, 5.419, 8.213], [5.627, 8.458, 1.572], [8.963, 1.635, 9.275], [8.647, 2.932, 3.852], [1.006, 6.17, 9.387], [0.043, 3.544, 5.394], [2.579, 3.996, 8.903], [3.674, 10.184, 0.733], [9.391, 6.845, 4.026], [3.995, 1.678, 9.801], [2.653, 0.234, 3.131], [0.007, 3.479, 8.17], [7.656, 7.598, 6.395], [0.812, 8.876, 10.446], [2.553, 4.587, 6.035], [6.721, 1.762, 7.48], [5.487, 10.173, 8.509], [4.683, 1.873, 1.884], [1.464, 6.182, 4.442], [4.847, 4.158, 0.062]], "O": [[0.787, 10.038, 2.06], [6.896, 8.282, 3.998], [8.256, 3.965, 6.615], [7.158, 8.497, 9.931], [4.419, 6.207, 4.972], [6.784, 10.196, 6.04], [5.128, 10.328, 3.57], [4.373, 8.103, 9.857], [3.824, 1.862, 4.613], [0.07, 0.943, 4.111], [2.484, 7.064, 6.882], [4.882, 4.435, 2.96], [2.829, 9.801, 8.534], [0.211, 5.865, 6.805], [8.805, 4.801, 1.678], [9.397, 9.716, 5.992], [4.356, 0.179, 6.366], [5.895, 3.842, 5.463], [8.092, 10.134, 8.182], [1.826, 0.011, 5.593], [1.753, 1.437, 0.912], [2.669, 3.763, 1.606], [9.387, 1.639, 6.676], [9.201, 10.037, 0.846], [2.91, 7.508, 1.172], [8.172, 7.619, 1.498], [4.832, 7.972, 7.324], [6.467, 6.179, 0.225], [4.626, 3.443, 7.876], [7.426, 10.387, 2.645], [7.22, 3.77, 9.729]], "Si": [[5.451, 5.067, 4.366], [7.828, 7.106, 4.686], [6.848, 7.659, 0.651], [1.268, 2.945, 1.307], [0.966, 4.428, 9.276], [4.175, 0.947, 3.301], [6.866, 9.991, 9.431], [0.346, 7.37, 3.743], [4.311, 3.619, 1.659], [4.764, 0.883, 0.418], [4.301, 8.943, 8.472], [2.229, 0.055, 1.53], [10.489, 9.058, 1.129], [4.099, 8.5, 0.758], [10.314, 2.511, 4.071], [6.176, 4.997, 9.863], [6.249, 9.316, 2.979], [2.888, 6.202, 5.536], [9.765, 3.25, 6.792], [9.064, 3.308, 2.217], [8.305, 1.201, 7.806], [1.047, 9.651, 8.985], [1.22, 10.434, 3.924], [1.05, 6.92, 7.782], [4.019, 3.338, 9.5], [5.803, 0.374, 7.038], [0.905, 4.97, 5.568], [3.008, 3.59, 7.292], [8.001, 9.252, 6.533], [10.594, 2.114, 9.314], [8.031, 0.413, 1.356], [3.096, 1.053, 5.853]]}}, "structure_relaxed_by_dft": {"cubic_cell_side_angstrom": 10.659, "positions_angstrom": {"Al": [[6.368, 3.69, 7.294], [9.158, 6.399, 2.207], [2.683, 1.0, 8.669], [7.693, 4.027, 4.885], [1.394, 7.173, 0.324], [0.431, 9.37, 6.093], [6.221, 6.919, 7.322], [7.698, 2.263, 10.347]], "N": [[0.147, 7.401, 1.866], [6.656, 0.503, 0.062], [8.38, 2.033, 1.326], [0.132, 3.104, 2.543], [0.468, 3.324, 10.518], [0.561, 8.583, 7.743], [0.79, 8.847, 4.374], [2.578, 1.984, 7.1], [0.89, 0.693, 9.015], [7.028, 5.65, 4.287], [6.182, 5.39, 8.205], [5.63, 8.453, 1.576], [8.956, 1.621, 9.265], [8.637, 2.933, 3.844], [1.001, 6.173, 9.379], [0.042, 3.549, 5.39], [2.567, 4.002, 8.893], [3.671, 10.172, 0.726], [9.391, 6.83, 4.024], [3.997, 1.682, 9.785], [2.651, 0.217, 3.119], [10.65, 3.481, 8.172], [7.664, 7.587, 6.398], [0.839, 8.875, 10.451], [2.552, 4.588, 6.025], [6.712, 1.768, 7.474], [5.485, 10.152, 8.493], [4.673, 1.877, 1.883], [1.474, 6.177, 4.429], [4.829, 4.167, 0.064]], "O": [[0.771, 10.032, 2.073], [6.897, 8.273, 4.005], [8.242, 3.97, 6.6], [7.158, 8.49, 9.919], [4.412, 6.216, 4.962], [6.781, 10.191, 6.024], [5.129, 10.327, 3.572], [4.369, 8.084, 9.849], [3.786, 1.871, 4.599], [0.07, 0.943, 4.113], [2.477, 7.067, 6.878], [4.877, 4.438, 2.954], [2.832, 9.786, 8.525], [0.202, 5.864, 6.795], [8.793, 4.794, 1.675], [9.395, 9.716, 5.974], [4.351, 0.193, 6.356], [5.876, 3.838, 5.451], [8.079, 10.13, 8.159], [1.822, 10.655, 5.588], [1.75, 1.435, 0.917], [2.661, 3.765, 1.61], [9.382, 1.649, 6.671], [9.194, 10.013, 0.83], [2.916, 7.489, 1.186], [8.177, 7.61, 1.495], [4.833, 7.943, 7.314], [6.449, 6.182, 0.223], [4.611, 3.449, 7.862], [7.44, 10.361, 2.652], [7.224, 3.766, 9.794]], "Si": [[5.441, 5.073, 4.356], [7.83, 7.093, 4.688], [6.849, 7.655, 0.653], [1.264, 2.941, 1.312], [0.953, 4.431, 9.271], [4.165, 0.947, 3.296], [6.861, 9.983, 9.421], [0.353, 7.361, 3.739], [4.304, 3.62, 1.654], [4.759, 0.886, 0.416], [4.302, 8.922, 8.461], [2.223, 0.043, 1.516], [10.484, 9.04, 1.129], [4.099, 8.489, 0.762], [10.3, 2.509, 4.073], [6.179, 4.99, 9.859], [6.246, 9.308, 2.987], [2.885, 6.202, 5.532], [9.753, 3.264, 6.785], [9.058, 3.301, 2.213], [8.298, 1.205, 7.794], [1.048, 9.645, 8.979], [1.211, 10.418, 3.902], [1.036, 6.925, 7.776], [4.005, 3.348, 9.493], [5.799, 0.373, 7.028], [0.904, 4.972, 5.555], [2.995, 3.585, 7.283], [7.999, 9.243, 6.511], [10.58, 2.112, 9.309], [8.033, 0.401, 1.361], [3.079, 1.055, 5.848]]}}, "run_times": ["melt and quench on the learned potential PET-MAD-S 1.6 (with VASP's single points, to correct its pressure), 6 runs (96 to 101 atoms): 3,061 to 7,042 s each on 4 vCPUs (AMD EPYC, Intel Xeon).", "r²SCAN+rVV10 relaxation in VASP, 6 runs (96 to 101 atoms): 218 to 315 s each on 16 vCPUs (AMD EPYC, Intel Xeon).", "r²SCAN response to a field in VASP, 4 runs (98 to 101 atoms): 784 to 1,192 s each on 16 vCPUs (AMD EPYC).", "r²SCAN+rVV10 force constants in VASP, 4 runs (98 to 101 atoms): 425 to 821 s each on 16 vCPUs (AMD EPYC).", "r²SCAN+rVV10 elastic constants in VASP, 6 runs (96 to 101 atoms): 622 to 815 s each on 16 vCPUs (AMD EPYC, Intel Xeon).", "HSE06 levels in VASP, 4 runs (98 to 101 atoms): 110 to 138 s each on 16 vCPUs (AMD EPYC).", "r²SCAN optical spectrum in VASP, 4 runs (98 to 101 atoms): 463 to 552 s each on 16 vCPUs (AMD EPYC)."]}